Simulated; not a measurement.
{"formula": "Pt5CdAs", "space_group": "P4/mmm", "property": "optical response and colour of a metal", "method": {"name": "r²SCAN", "program": "dft", "known_error": "In our tests on 21 metals, its reflectance near 633 nm missed the measured one by 4 percentage points in the median, but by 19 to 28 in copper, TiN and AuAl₂, and in an earlier test by 38 in VN."}, "notes": ["The spectrum is that of independent particles, without local fields or spin–orbit coupling. The free electrons' damping isn't calculated, but taken as 0.1 eV. The transitions between bands are smeared by 0.1 eV, and their lifetimes, which would smooth peaks and dips, are left out.", "A reflectance is a flat surface's at normal incidence, and the colour is that of its mirror reflection in daylight. They and ε are means over polarisations. The film is free-standing and has that mean ε, and the sunlight is AM1.5G. The sphere is far smaller than the wavelength, and a value for a range is a mean over photon energy.", "The lowest plasmon is taken as the first energy at which ε₁ rises through zero with an ε₂ under 2, or under 5 if that zero is sharp. The strongest peak of energy loss can lie far higher. Over 8 eV ε₁ often grazes zero, so the plasmon can be many eV wide, and another zero could have counted. Its energy hasn't been tested against measurement."], "structure": {"cell": {"a": 3.98, "c": 7.229}, "sites": [["Pt", "1a", 0, 0, 0], ["Pt", "4i", 0, 0.5, 0.2863], ["Cd", "1c", 0.5, 0.5, 0], ["As", "1b", 0, 0, 0.5]], "relaxed_in": "r²SCAN", "starting_structure": "a calculated one from the Materials Project"}, "values": {"unscreened_plasma_energy_of_free_electrons_eV": 4.46, "polarisation_of_plasmon_and_onset": "none, as they are those of the mean ε", "lowest_plasmon_eV": 20.51, "interband_onset_eV": null, "reflectance_percent": {"450 nm": 61, "550 nm": 66, "633 nm": 66, "650 nm": 66}, "permittivity_at_633_nm": {"ε1": -8.2, "ε2": 34}, "interband_ε2": {"0.5 eV": 37, "0.75 eV": 34, "1 eV": 54, "1.25 eV": 48, "1.5 eV": 37, "2 eV": 32, "3 eV": 13, "5 eV": 6.3}, "plasmonic_quality_−ε1/ε2_at_633_nm": 0.24, "colour_CIELAB": {"L*": 85, "a*": -2, "b*": 4, "C*": 4}, "sunlight_absorbed_by_an_opaque_piece_percent": 36, "daylight_through_a_10_nm_film_percent": 15, "width_of_hyperbolic_range_eV": 0.0, "absorption_of_a_small_sphere_in_water_um2_per_um3": {"400 to 700 nm": 13, "700 to 1350 nm": 3.3}, "mean_interband_ε2_from_800_to_2500_nm": 43}, "ground_state": {"method": "r²SCAN", "program": "dft", "energy_above_hull_meV_per_atom": 0, "magnetic_order": "none"}, "notes_on_the_results": {"notes": ["The mean ε₁ first rises through zero at 0.67 eV, but with an ε₂ of 42 that is too damped to count as a plasmon. The lowest zero that is sharp, or has little loss, is the plasmon at 20.51 eV.", "Up to 8 eV, the mean ε₂ of the transitions between bands has a local peak of 62 at 1.1 eV. It is already over 1 at 0.3 eV, the lowest energy that is looked at, so no onset is given. A clear window, in which it stays under 1 just above the plasmon, is looked for only where the plasmon lies under 5 eV.", "At 633 nm, depending on the polarisation, it reflects 65% across c and 70% along c, a contrast of 5 points.", "The absorption of a small sphere of it in water has no strong, clear peak between 0.5 and 5 eV, but rises to 70 μm² per μm³ by 5 eV. The sphere's plasmon needs ε₁ near −3.5 and a small ε₂.", "From 6.25 eV to 6.95 eV, ε₁ is negative for one polarisation and positive for another, and that is the widest of several such stretches. But to count as hyperbolic it has to be larger in size than ε₂ in both, and no such range is 0.05 eV wide. Within that stretch it comes nearest at 6.48 eV, where ε is −0.56 + 5.7i across c and 0.97 + 6.3i along c."]}, "run_times": {"this_property": ["r²SCAN single point with independent-particle optics (7 atoms, 512 k-points, 60 empty bands): 18 min on 4 vCPUs (AMD EPYC)."]}}